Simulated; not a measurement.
{"material": "amorphous Y₇₉Al₁₆La₅ oxide", "family": "amorphous high-κ oxides", "design": {"base": "Y", "second": "Al", "second_percent": 16, "third": "La", "third_percent": 5, "fourth": null, "fourth_percent": 0, "nitrogen": 0}, "nominal_atomic_percent": {"Al": 6.4, "La": 2.0, "O": 60.0, "Y": 31.6}, "method": "One cell of this glass, which learned potentials quenched from the melt and DFT then relaxed. One cell's values scatter about the glass's. Springs kept the hot anions from pairing. So fast a quench leaves more disorder than a real glass has, and the composition may really crystallise or unmix. VASP then calculated the cells in r²SCAN+rVV10 at one k-point, without spin. A learned potential proposes how the ions follow a strain or a field, and directions in which it slides are pinned. That can leave one cell's modulus a fifth too high. The moduli are Voigt's averages, an upper bound. Neighbours are counted within 1.32 times the cation's usual distance to its three nearest anions, and their means are over the cations. The mean bond length averages each kind of bond's median. The formation energy is from the elements' crystals and molecules, with no correction. The electrons' responses are plain r²SCAN's. The spectrum is of independent electrons on a finer mesh, with the empty bands raised by HSE06's shift. Tauc's line is fitted where α is 30,000 to 200,000 per cm, and no gap is given where it ends well below the cells' lowest transitions. The index is at 633 nm, from ε∞ in a finite field, with that spectrum's dispersion.", "check_against_measurements": {"summary": "Against measurements on dense films and bulk glasses of oxides and oxynitrides, this method's mean error, and its root-mean-square error in a change, were: density 1% low and 5% (45 cases); Young's modulus 18% low and 21% (29 cases); index 1% high and 3% (34 cases); dielectric constant κ 3% low and 37% (76 cases); Tauc gap 13% low and 23% (31 cases, and 1 with no value). Over amorphous materials of all sorts, they were 1% high and 2% for 50 bond lengths, and 1% high and 13% for 53 coordination numbers. No formation energy or thermal conductivity was compared.", "properties": {"density": {"bar": "met", "least_change_taken_as_resolved": "12%"}, "Young's modulus": {"bar": "missed, with an error in a change of 21% (23% among films), against a bar of 11% and 64% for predicting no change", "least_change_taken_as_resolved": "26%"}, "refractive index": {"bar": "missed, with an error in a change of 4.1% among films, against a bar of 3.5% and 19% for predicting no change", "least_change_taken_as_resolved": "7%"}, "dielectric constant κ": {"bar": "missed, with an error in a change of 37% (45% among films), against a bar of 15% and 90% for predicting no change", "least_change_taken_as_resolved": "57%"}, "Tauc gap": {"bar": "missed, with an error in a change of 23%, against a bar of 9% and 39% for predicting no change", "least_change_taken_as_resolved": "26%"}, "mean bond length": {"bar": "missed, with an error in a change of 2.7% among films, against a bar of 2% and 22% for predicting no change", "least_change_taken_as_resolved": "4%"}, "mean coordination number": {"bar": "missed, with an error in a change of 13% (15% among films), against a bar of 10% and 69% for predicting no change", "least_change_taken_as_resolved": "17%"}}}, "atoms_in_the_cell": {"Al": 7, "La": 2, "O": 60, "Y": 31}, "density_g_per_cm3": 4.924, "youngs_modulus_gpa": 114.084, "mean_coordination": 5.825, "mean_bond_length_angstrom": 2.246, "formation_energy_ev_per_atom": -3.717, "static_dielectric_constant": 17.432, "refractive_index": 1.948, "tauc_gap_ev": 5.356, "bulk_modulus_gpa": 96.328, "shear_modulus_gpa": 43.79, "electronic_dielectric_constant": 3.693, "hse06_gap_between_levels_at_gamma_ev": 5.194, "failures": [], "structure_from_the_learned_potential": {"cubic_cell_side_angstrom": 11.22, "positions_angstrom": {"Al": [[0.424, 6.214, 1.865], [1.614, 9.058, 3.025], [6.017, 5.341, 10.296], [0.946, 5.245, 6.907], [5.526, 7.109, 5.699], [8.274, 11.016, 7.482], [9.405, 1.819, 0.983]], "La": [[4.572, 10.052, 3.825], [6.817, 10.92, 0.797]], "O": [[0.843, 3.473, 6.957], [9.819, 3.641, 8.972], [0.686, 4.201, 10.93], [0.015, 8.6, 5.733], [0.256, 9.263, 8.648], [5.804, 6.157, 8.785], [10.674, 6.057, 7.249], [0.79, 0.851, 9.767], [2.525, 9.952, 10.307], [0.867, 0.611, 6.504], [6.084, 1.708, 10.896], [2.723, 8.711, 4.301], [8.809, 6.672, 9.098], [7.325, 4.969, 2.49], [6.06, 6.807, 0.09], [1.928, 3.05, 3.781], [9.686, 1.658, 4.573], [5.591, 9.588, 9.814], [9.688, 3.546, 1.07], [10.994, 1.285, 1.413], [3.211, 9.326, 7.309], [9.367, 4.588, 5.326], [6.965, 2.894, 4.522], [1.975, 5.329, 1.895], [0.53, 7.686, 2.773], [6.793, 0.607, 7.982], [3.2, 0.621, 4.345], [2.256, 6.058, 7.745], [3.935, 6.393, 5.541], [8.529, 9.626, 8.582], [4.588, 4.001, 2.767], [8.011, 1.877, 2.065], [10.928, 6.761, 0.352], [2.561, 2.017, 0.914], [2.821, 3.691, 9.169], [5.537, 0.741, 2.515], [7.465, 4.328, 10.604], [7.885, 3.134, 7.157], [8.145, 8.736, 0.471], [9.482, 0.965, 8.007], [8.775, 0.953, 10.825], [8.759, 10.447, 5.887], [8.617, 7.29, 6.046], [0.323, 10.266, 3.094], [3.725, 0.938, 7.82], [2.719, 9.676, 1.777], [1.222, 5.829, 5.24], [5.988, 0.132, 5.425], [8.906, 7.578, 3.25], [5.556, 3.244, 8.407], [5.964, 8.659, 6.32], [6.113, 7.257, 4.024], [6.279, 5.601, 6.258], [5.567, 9.103, 1.776], [4.821, 4.257, 11.038], [10.748, 5.082, 2.886], [8.212, 10.209, 2.986], [4.157, 3.522, 5.756], [11.073, 9.753, 0.198], [2.828, 7.112, 10.822]], "Y": [[0.718, 2.932, 9.196], [8.261, 5.371, 7.242], [1.928, 10.774, 8.25], [2.776, 5.029, 3.96], [5.157, 10.251, 7.629], [10.368, 6.547, 4.696], [2.432, 2.0, 5.82], [7.221, 8.054, 9.765], [10.13, 10.848, 9.741], [0.714, 3.239, 1.764], [4.134, 8.748, 0.104], [9.963, 8.105, 7.559], [8.991, 3.726, 3.335], [7.754, 2.387, 9.246], [5.994, 4.744, 4.244], [7.596, 0.822, 4.016], [1.013, 8.198, 10.388], [7.755, 8.772, 4.806], [6.361, 3.336, 1.206], [7.001, 7.318, 1.969], [4.291, 2.183, 9.703], [9.931, 2.661, 6.496], [9.688, 5.074, 10.602], [2.77, 5.014, 11.019], [9.88, 9.058, 1.935], [10.857, 10.805, 5.066], [5.946, 2.196, 6.48], [4.279, 5.006, 7.566], [2.184, 7.815, 6.185], [3.727, 1.979, 2.761], [1.474, 0.02, 0.69]]}}, "structure_relaxed_by_dft": {"cubic_cell_side_angstrom": 11.215, "positions_angstrom": {"Al": [[0.43, 6.212, 1.856], [1.614, 9.052, 3.025], [6.013, 5.333, 10.3], [0.942, 5.248, 6.916], [5.534, 7.103, 5.726], [8.27, 11.006, 7.474], [9.405, 1.819, 0.978]], "La": [[4.566, 10.043, 3.815], [6.816, 10.916, 0.788]], "O": [[0.85, 3.479, 6.953], [9.81, 3.646, 8.94], [0.685, 4.213, 10.914], [0.003, 8.603, 5.716], [0.259, 9.269, 8.629], [5.757, 6.161, 8.799], [10.669, 6.06, 7.255], [0.795, 0.853, 9.764], [2.529, 9.945, 10.293], [0.852, 0.625, 6.505], [6.077, 1.701, 10.888], [2.721, 8.702, 4.305], [8.794, 6.666, 9.089], [7.32, 4.963, 2.495], [6.067, 6.797, 0.096], [1.927, 3.058, 3.774], [9.683, 1.662, 4.573], [5.601, 9.607, 9.84], [9.686, 3.544, 1.06], [10.994, 1.286, 1.407], [3.213, 9.326, 7.307], [9.371, 4.582, 5.329], [6.943, 2.878, 4.511], [1.98, 5.323, 1.888], [0.537, 7.679, 2.77], [6.789, 0.603, 7.966], [3.195, 0.626, 4.351], [2.244, 6.063, 7.769], [3.937, 6.398, 5.563], [8.522, 9.618, 8.573], [4.583, 4.009, 2.769], [8.014, 1.877, 2.061], [10.914, 6.762, 0.353], [2.571, 2.024, 0.91], [2.821, 3.686, 9.157], [5.536, 0.764, 2.501], [7.461, 4.319, 10.596], [7.871, 3.114, 7.135], [8.145, 8.732, 0.458], [9.475, 0.958, 8.003], [8.774, 0.953, 10.817], [8.757, 10.448, 5.88], [8.613, 7.278, 6.039], [0.324, 10.258, 3.083], [3.734, 0.94, 7.809], [2.718, 9.674, 1.78], [1.228, 5.829, 5.25], [6.003, 0.092, 5.405], [8.905, 7.572, 3.249], [5.561, 3.238, 8.405], [5.987, 8.64, 6.369], [6.108, 7.277, 4.046], [6.281, 5.584, 6.267], [5.562, 9.1, 1.785], [4.82, 4.242, 11.03], [10.752, 5.078, 2.88], [8.214, 10.197, 2.975], [4.147, 3.522, 5.746], [11.082, 9.743, 0.187], [2.818, 7.116, 10.855]], "Y": [[0.721, 2.936, 9.188], [8.278, 5.353, 7.236], [1.929, 10.782, 8.237], [2.777, 5.041, 3.96], [5.16, 10.238, 7.647], [10.37, 6.55, 4.689], [2.412, 2.017, 5.808], [7.21, 8.045, 9.754], [10.13, 10.844, 9.731], [0.717, 3.245, 1.761], [4.127, 8.75, 0.108], [9.952, 8.104, 7.551], [8.992, 3.727, 3.338], [7.733, 2.383, 9.233], [5.997, 4.743, 4.251], [7.599, 0.819, 4.007], [1.013, 8.187, 10.366], [7.75, 8.771, 4.81], [6.355, 3.321, 1.217], [6.997, 7.328, 1.974], [4.283, 2.178, 9.707], [9.935, 2.653, 6.509], [9.676, 5.074, 10.589], [2.775, 5.015, 11.008], [9.88, 9.041, 1.922], [10.849, 10.814, 5.05], [5.923, 2.178, 6.471], [4.271, 4.998, 7.575], [2.178, 7.813, 6.193], [3.726, 1.986, 2.771], [1.475, 0.02, 0.689]]}}, "run_times": ["melt and quench on the learned potential PET-MAD-S 1.6 (with VASP's single points, to correct its pressure), 6 runs (100 atoms): 5,866 to 11,012 s each on 4 vCPUs (AMD EPYC, Intel Xeon).", "r²SCAN+rVV10 relaxation in VASP, 6 runs (100 atoms): 335 to 935 s each on 16 vCPUs (AMD EPYC).", "r²SCAN response to a field in VASP, 4 runs (100 atoms): 2,368 to 3,980 s each on 16 vCPUs (AMD EPYC).", "r²SCAN+rVV10 force constants in VASP, 4 runs (100 atoms): 548 to 863 s each on 16 vCPUs (AMD EPYC).", "r²SCAN+rVV10 elastic constants in VASP, 6 runs (100 atoms): 775 to 1,600 s each on 16 vCPUs (AMD EPYC, Intel Xeon).", "HSE06 levels in VASP, 4 runs (100 atoms): 272 to 482 s each on 16 vCPUs (AMD EPYC, Intel Xeon).", "r²SCAN optical spectrum in VASP, 4 runs (100 atoms): 617 to 1,593 s each on 16 vCPUs (AMD EPYC, Intel Xeon)."]}